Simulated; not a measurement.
{"formula": "Cd2SiS4", "space_group": "I-42m", "property": "relaxed structure and formation energy", "method": {"name": "r²SCAN+rVV10", "program": "dft"}, "notes": ["A learned potential took the relaxation's first steps, and DFT finished it. No distortion of lower symmetry was looked for, except any that an order of spins or orbitals brings, so the crystal may be unstable against one.", "The hull is built from a list of measured and predicted phases of these elements, in the same method. Most of those were relaxed by a learned potential and then loosely by DFT, which in a few left the potential's cell as it was.", "The formation energy is relative to hcp Cd, diamond Si and orthorhombic S₈.", "Our list of phases has no other structure of this formula, so none was compared.", "The gap in r²SCAN+rVV10 is typically 20 to 30% too narrow, by our tests."], "values": {"formation_energy_eV_per_atom": -0.786, "energy_above_hull_meV_per_atom": 7, "cohesive_energy_eV_per_atom": 3.61, "band_gap_eV": 2.65, "gap_is_direct": false, "least_direct_gap_eV": 3.08, "density_g_per_cm3": 3.73, "volume_Å3_per_atom": 24.21, "magnetic_order": "none", "dimensions_of_bonding": 3, "is_polar": false, "nearest_neighbours_Å": {"Si–S": 2.13, "Cd–S": 2.53}, "neighbours": {"Cd": "4 S at 2.53 Å [CdS₄ tetrahedron]", "Si": "4 S at 2.13 Å [SiS₄ tetrahedron, angles 103 to 123°]", "S": "1 Si at 2.13 Å and 2 Cd at 2.53 Å"}, "shortest_distances_of_other_pairs_Å": {"Cd–Si": 3.82}, "lowest_mixture_of_other_formulas": [{"formula": "Cd4SiS6", "space_group": "Cc", "share_of_atoms": 0.786, "formation_energy_eV_per_atom": -0.804, "structure_is_from": "the Materials Project"}, {"formula": "SiS2", "space_group": "P2_1/c", "share_of_atoms": 0.214, "formation_energy_eV_per_atom": -0.753, "structure_is_from": "the Materials Project"}], "energy_above_that_mixture_meV_per_atom": 7}, "structure": {"cell": {"a": 5.929, "c": 9.642}, "sites": [["Cd", "4d", 0, 0.5, 0.25], ["Si", "2a", 0, 0, 0], ["S", "8i", 0.2235, 0.2235, 0.1046]], "relaxed_in": "r²SCAN+rVV10", "before_relaxation": {"source": "a calculated one, made by putting other elements into a structure from the Materials Project or the Crystallography Open Database and relaxing it with the learned potential PET-OMat", "space_group": "I-42m", "cell": {"a": 6.027, "c": 9.84}, "sites": [["Cd", "4d", 0, 0.5, 0.25], ["Si", "2a", 0, 0, 0], ["S", "8i", 0.2195, 0.2195, 0.1062]]}}, "notes_on_the_results": {"notes": ["Through its 4 S, Cd shares corners with 4 Cd (Cd–S–Cd 112°) and 4 Si. Through its 4 S, Si shares corners with 8 Cd.", "The SiS₂ in the mixture lies 7 meV per atom below a measured form, which is in space group Ibam (COD 1010272).", "The relaxed crystal is itself among the listed phases, one from Alexandria.", "No moments survive from a start with parallel spins.", "The band gap is indirect, from the zone-boundary point k = (0.5, 0.5, 0) to Γ. The least direct gap lies at Γ. Here k is in the reciprocal axes of the conventional cell."], "on_the_method": {"known_error": "On compounds with a large volume per atom in our tests, it missed measured formation enthalpies by 0.06 eV per atom and volumes by 1.7% on average. Its competing phases and elements may have used any of our builds. Put on one zero, their energies agreed within 0.13 meV per atom in nine of ten, but about one magnetic run in fifty ended in another state."}}, "run_times": {"relaxation_and_ground_state": ["The learned potential PET-MAD, first guess at the structure, which DFT may not use (7 atoms): 13 s on 4 vCPUs (AMD EPYC).", "r²SCAN+rVV10 single point, 2 runs (7 atoms): 7 s (75 k-points, spin-polarised) and 22 s (245 k-points) on 4 vCPUs.", "r²SCAN+rVV10 relaxation (7 atoms, 75 k-points, 6 steps): 7 s on 4 vCPUs (Intel Xeon 6975P-C).", "r²SCAN+rVV10 single point with band energies, 2 runs (7 atoms, 75 k-points): 7 s (bands at 60 k-points) and 8 s (bands at 14 k-points) on 4 vCPUs (Intel Xeon 6975P-C).", "Together these used 4.3 vCPU-minutes."]}}